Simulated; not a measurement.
{"formula": "NiRuAs4", "space_group": "P2/m", "property": "relaxed structure and formation energy", "method": {"name": "r²SCAN", "program": "dft", "known_error": "On compounds other than oxides and halides in our tests, it missed measured formation enthalpies by 0.06 eV per atom and volumes by 1.6% on average. Its competing phases and elements may have used any of our builds. Put on one zero, their energies agreed within 0.13 meV per atom in nine of ten, but about one magnetic run in fifty ended in another state."}, "notes": ["A learned potential took the relaxation's first steps, and DFT finished it. No distortion of lower symmetry was looked for, except any that an order of spins or orbitals brings, so the crystal may be unstable against one.", "The hull is built from a list of measured and predicted phases of these elements, in the same method. Most of those were relaxed by a learned potential and then loosely by DFT, which in a few left the potential's cell as it was.", "In our tests the cohesive energies of 22 transition metals missed by 0.4 eV per atom on average, and a compound carries its elements' errors in proportion.", "The states at the Fermi level are averaged over about 0.1 eV.", "A label such as As1 counts that element's sites, in the structure's order.", "Our list of phases has no other structure of this formula, so none was compared.", "The calculation leaves out spin–orbit coupling, which is strong on Ru, and can change or remove the moments, and with them the order and any gap."], "caution": "Some of these results are doubtful; see the notes after them.", "values": {"formation_energy_eV_per_atom": -0.323, "energy_above_hull_meV_per_atom": 42, "cohesive_energy_eV_per_atom": 4.06, "band_gap_eV": 0.0, "states_at_fermi_level_per_eV_per_atom": 0.31, "unenhanced_sommerfeld_coefficient_mJ_per_K2_per_mol_of_atoms": 0.74, "density_g_per_cm3": 7.64, "volume_Å3_per_atom": 16.64, "magnetic_order": "ferromagnetic", "kind_of_order_is_decided_in_this_method": false, "net_moment_μB_per_formula_unit": 0.38, "dimensions_of_bonding": 3, "is_polar": false, "nearest_neighbours_Å": {"Ni–As": 2.37, "Ru–As": 2.45}, "neighbours": {"Ni": "6 As (2 at 2.37 and 4 at 2.40 Å) [NiAs₆ octahedron, angles 83 to 97°]", "Ru": "6 As (2 at 2.45 and 4 at 2.46 Å) and 2 Ru at 3.19 Å [RuAs₆ octahedron, angles 81 to 99°]", "As1": "1 Ni at 2.37 Å, 1 As at 2.45 Å and 2 Ru at 2.46 Å", "As2": "2 Ni at 2.40 Å, 1 Ru at 2.45 Å and 1 As at 2.49 Å"}, "shortest_distances_of_other_pairs_Å": {"Ni–Ni": 3.19}, "lowest_mixture_of_other_formulas": [{"formula": "NiAs2", "space_group": "Pnnm", "share_of_atoms": 0.5, "formation_energy_eV_per_atom": -0.28, "structure_is_from": "the Materials Project"}, {"formula": "RuAs2", "space_group": "Pnnm", "share_of_atoms": 0.5, "formation_energy_eV_per_atom": -0.451, "structure_is_from": "the Materials Project"}], "energy_above_that_mixture_meV_per_atom": 42}, "structure": {"cell": {"a": 5.196, "b": 3.189, "c": 6.025, "beta": 90.07}, "sites": [["Ni", "1a", 0, 0, 0], ["Ru", "1h", 0.5, 0.5, 0.5], ["As", "2m", 0.1751, 0, 0.6364], ["As", "2n", 0.3117, 0.5, 0.1277]], "relaxed_in": "r²SCAN", "before_relaxation": {"source": "a calculated one, made by putting other elements into a structure from the Materials Project or the Crystallography Open Database and relaxing it with the learned potential PET-OMat", "space_group": "P2/m", "cell": {"a": 5.315, "b": 3.108, "c": 6.11, "beta": 90.19}, "sites": [["Ni", "1a", 0, 0, 0], ["Ru", "1h", 0.5, 0.5, 0.5], ["As", "2m", 0.172, 0, 0.6381], ["As", "2n", 0.3164, 0.5, 0.1292]]}}, "notes_on_the_results": {"notes": ["Through its 6 As, Ni shares edges with 2 Ni, and corners with 8 Ru. Through its 6 As, Ru shares edges with 2 Ru, and corners with 8 Ni.", "The formation energy is relative to ferromagnetic fcc Ni, hcp Ru and black As (not its usual form).", "The magnetic order is undecided, since the lowest states are too close to rank with confidence. DFT often gives a metal weak moments that the real one lacks, so this one's may not be real."]}, "run_times": {"relaxation_and_ground_state": ["r²SCAN single point, 11 runs: from 8 s (6 atoms, 320 k-points, light settings) to 1.8 min (12 atoms, 180 k-points, spin-polarised, light settings) on 4 vCPUs, summing to 5.9 min.", "r²SCAN single point, 4 runs (spin-polarised): from 10 s (12 atoms, 160 k-points, light settings) to 26 s (6 atoms, 864 k-points) on 16 vCPUs (AMD EPYC), summing to 59 s.", "r²SCAN single point (12 atoms, 432 k-points, spin-polarised): 4 s on one H100 GPU.", "r²SCAN relaxation, 2 runs (6 atoms, spin-polarised): 41 s (360 k-points, 7 steps) and 52 s (840 k-points, 5 steps) on 4 vCPUs.", "r²SCAN relaxation, 2 runs (spin-polarised, 6 steps): 41 s (6 atoms, 864 k-points) and 72 s (12 atoms, 432 k-points) on 16 vCPUs (AMD EPYC).", "r²SCAN single point with band energies (6 atoms, 864 k-points, bands at 572 k-points, spin-polarised): 72 s on 4 vCPUs (AMD EPYC).", "Together these used 80 vCPU-minutes and 4 s of an H100."]}}